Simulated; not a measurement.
{"formula": "Cs3NdPm2Te6", "space_group": "C2/m", "property": "relaxed structure and formation energy", "method": {"name": "r²SCAN+rVV10", "program": "our DFT code"}, "notes": ["A learned potential took the relaxation's first steps, and DFT finished it. No distortion of lower symmetry was looked for, except any that an order of spins or orbitals brings, so the crystal may be unstable against one.", "The values with spin–orbit coupling rest on a further run, with no atom moved. All the others leave it out. In our tests on six compounds, our DFT code and VASP differed by 0.01 eV per atom on average in the coupling's effect on the formation energy.", "The hull is built from a list of measured and predicted phases of these elements, in the same method. Most of those were relaxed by a learned potential and then loosely by DFT, which in a few left the potential's cell as it was.", "The density takes Pm's mass number as 145.", "A label such as Cs1 counts that element's sites, in the structure's order.", "The formation energy is relative to bcc Cs, double hcp Nd, double hcp Pm and trigonal Te.", "Our list of phases has no other structure of this formula, so none was compared.", "Nd and Pm are calculated as trivalent, with their 4f electrons held in the core, so those moments and levels are left out. Their PAW files are pslibrary's, regenerated with an added f projector that was set by agreement with VASP.", "Holding 4f in the core leaves false steps in formation energy from one lanthanide to the next. The energy above the hull mostly cancels these steps. A frozen 4f shell overstates the lanthanides' contraction. In our r²SCAN tests against measured cells, insulators' volumes were typically 2% too large with Pr or Nd and 1 to 2% too small with Dy to Tm, against 0.5% too large with Y, La or Lu.", "Promethium has no stable isotope, so this crystal is radioactive.", "The gap in r²SCAN+rVV10 is typically 20 to 30% too narrow, by our tests.", "With spin–orbit coupling a gap in r²SCAN+rVV10 is usually too narrow, so it needn't be nearer the real one than the gap without.", "Its values with spin–orbit coupling are our DFT code's without it, plus the changes that VASP finds in r²SCAN, since our DFT code can't add it with our PAW files that hold 4f electrons in the core."], "values": {"formation_energy_eV_per_atom": -1.685, "energy_above_hull_meV_per_atom": 0, "band_gap_eV": 1.5, "gap_is_direct": false, "least_direct_gap_eV": 2.01, "density_g_per_cm3": 5.43, "volume_Å3_per_atom": 40.75, "magnetic_order_without_4f_moments": "none", "formation_energy_with_spin_orbit_eV_per_atom": -1.672, "band_gap_with_spin_orbit_eV": 1.21, "least_direct_gap_with_spin_orbit_eV": 1.88, "dimensions_of_bonding": 3, "is_polar": false, "nearest_neighbours_Å": {"Pm–Te": 3.17, "Nd–Te": 3.19, "Cs–Te": 3.78}, "neighbours": {"Cs1": "6 Te (2 at 3.78 and 4 at 3.79 Å)", "Cs2": "6 Te (2 at 3.78 and 4 at 3.79 Å)", "Nd": "6 Te at 3.19 Å [NdTe₆ octahedron]", "Pm": "6 Te at 3.17 Å [PmTe₆ octahedron]", "Te1": "2 Pm at 3.17 Å, 1 Nd at 3.19 Å and 3 Cs (1 at 3.78 and 2 at 3.79 Å)", "Te2": "2 Pm at 3.17 Å, 1 Nd at 3.19 Å and 3 Cs (1 at 3.78 and 2 at 3.79 Å)"}, "lowest_mixture_of_other_formulas": [{"formula": "CsPmTe2", "space_group": "R-3m", "share_of_atoms": 0.667, "formation_energy_eV_per_atom": -1.684, "structure_is_by_analogy": true}, {"formula": "CsNdTe2", "space_group": "R-3m", "share_of_atoms": 0.333, "formation_energy_eV_per_atom": -1.686, "structure_is_from": "the Materials Project"}], "energy_above_that_mixture_meV_per_atom": 0}, "structure": {"cell": {"a": 7.975, "b": 13.813, "c": 9.268, "beta": 106.67}, "sites": [["Cs", "2a", 0, 0, 0], ["Cs", "4g", 0, 0.3339, 0], ["Nd", "2d", 0, 0.5, 0.5], ["Pm", "4h", 0, 0.1667, 0.5], ["Te", "4i", 0.2305, 0, 0.6962], ["Te", "8j", 0.233, 0.3325, 0.6965]], "relaxed_in": "r²SCAN+rVV10", "before_relaxation": {"source": "a calculated one from the Alexandria database", "space_group": "C2/m", "cell": {"a": 8.071, "b": 13.98, "c": 9.342, "beta": 106.74}, "sites": [["Cs", "2a", 0, 0, 0], ["Cs", "4g", 0, 0.3335, 0], ["Nd", "2d", 0, 0.5, 0.5], ["Pm", "4h", 0, 0.1667, 0.5], ["Te", "4i", 0.2299, 0, 0.6943], ["Te", "8j", 0.2322, 0.3325, 0.6943]]}}, "notes_on_the_results": {"notes": ["Through its 6 Te, Nd shares edges with 6 Pm. Through its 6 Te, Pm shares edges with 3 Nd and 3 Pm. That count leaves out Cs.", "No moments survive from a start with parallel spins.", "The band gap is indirect, from Γ to the zone-boundary point k = (0.5, 0.5, −0.5). The least direct gap lies at a point near k = (0.51, 0.3, −0.45). Here k is in the reciprocal axes of the conventional cell.", "In VASP's r²SCAN, the gap with spin–orbit coupling is 1.25 eV, against 1.54 eV without it. Its band edges weren't searched for again with spin–orbit coupling, so its gap with that may be too wide."], "on_the_method": {"known_error": "On compounds with a large volume per atom in our tests, it missed measured formation enthalpies by 0.06 eV per atom and volumes by 1.7% on average. Its competing phases and elements may have used any of our builds. Put on one zero, their energies agreed within 0.13 meV per atom in nine of ten, but about one magnetic run in fifty ended in another state."}}, "run_times": {"relaxation_and_ground_state": ["The learned potential PET-OMat, first guess at the structure, which DFT may not use (12 atoms): 12 s on 4 vCPUs (Intel Xeon).", "Our DFT code, r²SCAN+rVV10 single point (12 atoms, 3×3×3 k-mesh, spin-polarised): 48 s on 4 vCPUs (Intel Xeon).", "Our DFT code, r²SCAN+rVV10 relaxation, 2 runs (12 atoms): 17 s (100 k-points, 2 steps) and 26 s (3×3×3 k-mesh, 6 steps) on 16 vCPUs (Intel Xeon).", "Our DFT code, r²SCAN+rVV10 single point with band energies, 3 runs (12 atoms, 3×3×3 k-mesh): from 14 s (bands at 53 k-points) to 19 s (bands at 65 k-points) on 16 vCPUs (Intel Xeon), summing to 48 s."]}}